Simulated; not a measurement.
{"formula": "V4WMn5", "space_group": "P4/mmm", "property": "plasma frequency and Fermi velocity", "method": {"name": "r²SCAN", "program": "The DFT code and BoltzTraP2 26.3.1", "known_error": "In our tests on 28 metals, its plasma frequencies missed the measured ones by 13% in the median and were mostly too high, most of all in the magnets Fe and FeSn, at 1.7 and 2.6 times the measured."}, "notes": ["BoltzTraP2 interpolated the bands from 952 irreducible k-points. The sums over the Fermi surface are at 300 K, without spin–orbit coupling. The plasma frequency is Drude's, unscreened. All electrons are taken to have one mean free path λ, which isn't calculated. Correlations that make electrons heavier are left out.", "These are the figures of the magnetic order that is given, and can change much with that order.", "The remaining notes are on the crystal's structure and ground state.", "r²SCAN can give a metal moments that are too large, or that the real one lacks, and can choose the wrong order.", "r²SCAN's large moments on V made several metals' volumes over 5% too large in our tests."], "values": {"plasma_frequency_eV": 4.07, "rms_fermi_velocity_1e5_m_per_s": 3.73, "resistivity_times_mean_free_path_1e-16_ohm_m2": 12.0, "lowest_plasma_frequency_eV": 3.67, "highest_plasma_frequency_eV": 4.25, "resistivity_times_mean_free_path_along_best_axis_1e-16_ohm_m2": 10.9, "resistivity_times_mean_free_path_along_worst_axis_1e-16_ohm_m2": 15.3, "spin_polarisation_of_current_percent": 31}, "structure": {"cell": {"a": 2.963, "c": 15.102}, "sites": [["V", "2g", 0, 0, 0.2021], ["V", "2g", 0, 0, 0.4007], ["W", "1a", 0, 0, 0], ["Mn", "1d", 0.5, 0.5, 0.5], ["Mn", "2h", 0.5, 0.5, 0.1062], ["Mn", "2h", 0.5, 0.5, 0.3027]], "relaxed_in": "r²SCAN", "starting_structure": "a calculated one from the Alexandria database"}, "ground_state": {"method": "r²SCAN", "program": "dft", "energy_above_hull_meV_per_atom": 61, "magnetic_order": "ferrimagnetic"}, "notes_on_the_results": {"notes": ["The plasma frequency is 4.25 eV in the ab plane and 3.67 along c, with a root mean square of 4.07.", "The resistivity times λ is 10.9 × 10⁻¹⁶ Ω m² in the ab plane and 15.3 along c, with a harmonic mean of 12.0.", "The mean plasma frequency is 3.29 eV for the majority spin and 2.39 eV for the minority spin, which add in squares. In these sums the two spins have 0.44 and 0.17 states per eV and atom, with root-mean-square velocities of 3.55 and 4.16 × 10⁵ m/s. With one relaxation time, the current's spin polarisation is 31%, in favour of the majority spin."]}, "run_times": {"this_property": ["r²SCAN single point with band energies, 8 runs (10 atoms, 676 k-points, spin-polarised): from 13 s (bands at 70 k-points) to 31 s (bands at 320 k-points) on 16 vCPUs (AMD EPYC), summing to 3.2 min.", "BoltzTraP2, band interpolation and Boltzmann transport, 4 runs (10 atoms, 21 bands): from 7 s (70 irreducible k-points) to 17 s (952 irreducible k-points) on 4 vCPUs (AMD EPYC), summing to 41 s.", "Together these used 54 vCPU-minutes."]}}